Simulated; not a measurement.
{"formula": "V3O5F", "space_group": "Pmn2_1", "property": "electronic permittivity and Born charges", "method": {"name": "HSE06 perturbation theory, with the ions held, on the structure from r²SCAN+U (U = 1 eV on V), in its magnetic order", "program": "dft", "known_error": "In our tests of HSE06 on 15 magnetic insulators, beside four in which it gave no value or didn't finish, the electronic permittivity was typically 6% from the measured one, and no crystal's mean error was much over 10%, except in two compounds of Eu, whose values were 20 and 51% too high."}, "notes": ["The indices and the reflectance, at normal incidence, hold well below the gap and above the vibrations, and the polarisability is by Clausius and Mossotti's relation. A single permittivity is a mean over directions, and the single index and the reflectance follow from the mean electronic permittivity. The principal indices are listed lowest first, and the birefringence is their spread.", "Tensors have x along a and y in the plane of a and b, and a Born tensor is that of the atom at its site's listed position, with a row for each direction of the field. An element's sites are numbered in the structure's order.", "The structure's stability wasn't tested in HSE06.", "The remaining notes are on the crystal's structure and ground state.", "In our tests on oxides, the gap in r²SCAN with a U missed measured ones by 0.5 eV on average, and was about as often too wide as too narrow.", "r²SCAN+U can choose the wrong magnetic order, or give one to a crystal that really has none."], "caution": "Some of these results are doubtful; see the notes after them.", "values": {"electronic_permittivity": 6.71, "refractive_index": 2.59, "principal_refractive_indices": [2.526, 2.561, 2.684], "birefringence": 0.159, "reflectance_below_the_gap": 0.196, "electronic_polarisability_Å3_per_formula_unit": 14.4, "electronic_permittivity_tensor": [[6.38, 0, 0], [0, 6.56, 0], [0, 0, 7.21]], "born_charges_e": [{"site": "V1", "mean": 5.04, "tensor": [[5.64, 0, 0], [0, 4.42, -0.63], [0, 0.02, 5.07]]}, {"site": "V2", "mean": 5.24, "tensor": [[5.45, 0, 0], [0, 4.38, 0.06], [0, -2.64, 5.89]]}, {"site": "V3", "mean": 3.83, "tensor": [[3.13, 0, 0], [0, 4.79, -2.15], [0, -0.17, 3.55]]}, {"site": "O1", "mean": -2.07, "tensor": [[-2.31, 0, 0], [0, -2.09, 0.37], [0, 1.39, -1.82]]}, {"site": "O2", "mean": -2.55, "tensor": [[-2.73, 0, 0], [0, -2.82, 1.72], [0, 1.08, -2.1]]}, {"site": "O3", "mean": -2.27, "tensor": [[-1.69, 0, 0], [0, -2.61, 1.35], [0, 1.66, -2.5]]}, {"site": "O4", "mean": -3.03, "tensor": [[-2.73, 0, 0], [0, -1.71, 1.01], [0, 2.96, -4.64]]}, {"site": "O5", "mean": -2.54, "tensor": [[-3.09, 0, 0], [0, -2.67, 1.83], [0, 0.58, -1.86]]}, {"site": "F", "mean": -1.65, "tensor": [[-1.67, 0, 0], [0, -1.69, 1.09], [0, 0.7, -1.59]]}]}, "structure": {"cell": {"a": 2.986, "b": 4.541, "c": 13.613}, "sites": [["V", "2a", 0, 0.2031, 0], ["V", "2a", 0, 0.2118, 0.3139], ["V", "2a", 0, 0.2915, 0.6569], ["O", "2a", 0, 0.5162, 0.2242], ["O", "2a", 0, 0.5741, 0.5506], ["O", "2a", 0, 0.9275, 0.0883], ["O", "2a", 0, 0.9543, 0.4208], ["O", "2a", 0, 0.9727, 0.7559], ["F", "2a", 0, 0.5593, 0.8863]], "relaxed_in": "r²SCAN+U (U = 1 eV on V)", "starting_structure": "a calculated one from the Materials Project"}, "ground_state": {"method": "r²SCAN+U", "program": "dft", "energy_above_hull_meV_per_atom": 0, "magnetic_order": "ferromagnetic"}, "notes_on_the_results": {"notes": ["Where the gap without exact exchange is narrow or closed, as it is here, HSE06's electronic permittivity can be far off."]}, "run_times": {"this_property": ["HSE06 single point (18 atoms, 48 k-points, spin-polarised): 18 min on 16 vCPUs (AMD EPYC).", "HSE06 DFPT permittivity and Born charges with their ground state (18 atoms, 48 k-points, further k-points of its own for the field's response, spin-polarised): 9.3 min on 32 vCPUs (Intel Xeon).", "Together these used 9.7 vCPU-hours."]}}